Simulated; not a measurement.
{"formula": "Gd2GeWO8", "space_group": "I-4", "property": "orbital make-up of the electronic states", "method": {"name": "r²SCAN, with Löwdin's projections of the states", "program": "our DFT code", "known_error": "In our tests on 61 crystals, our DFT code and VASP agreed within 0.05 eV on a centre and 1 point on a share nine times in ten, but another choice of orbitals often changes a share by 10 to 60% of itself, and typically moves a centre by 0.1 eV, or by 0.3 for an early metal's d and 0.7 for a metal's p."}, "notes": ["Our DFT code projects the states on free atoms' orbitals, made orthogonal by Löwdin's method, and our own script averages over energy, so counts and shares are approximate.", "A shell's centre is the mean energy of the middle 80% of its filled states, over all its element's atoms, and its marks are the means around their 10% and 90% points. Its count includes its share of the bonds, so a formally empty shell has one too.", "What a shell has below the lowest energy that is counted, as in the 2s bands of N, O and F, is left out, so its count can be short.", "r²SCAN puts Gd's filled 4f states about 3 eV too high, and its empty ones too low.", "Energies are from the valence-band top, and states are counted down to −12 eV, or −17 for Ge 4s. A shell may have gaps between its marks, so its centre is a mean and needn't be a level. Weight in a distant band can pull a mark far out, and the centre too.", "The shares of the highest filled and the lowest empty state are means over any states that are degenerate with them. Those within 0.3 eV can differ, since a flatter band nearby can outweigh that state.", "The rest of the states lies in shells that aren't named, such as most elements' outer s, or in no orbital, as between the atoms. Most metals' empty p shells aren't projected on, so their neighbours' counts and shares take in part of that weight.", "The d shell of Gd is wide enough to take in part of the neighbours' states, so its weight in the filled states can be too high.", "These states are calculated without spin–orbit coupling, which would split Gd 4f and W 5d.", "The remaining notes are on the crystal's structure and ground state.", "In a wide-gap oxide of Ti, V, Nb, Ta, Mo or W, the gap in r²SCAN is typically 0 to 15% below the measured edge of absorption, by our tests.", "r²SCAN can choose the wrong magnetic order, or give one to a crystal that really has none."], "values": {"filled_shells": {"Gd 5d": {"electrons_per_atom": 1.1, "centre_eV": -3.01, "lower_mark_eV": -5.3, "upper_mark_eV": -0.8}, "Gd 4f": {"electrons_per_atom": 7.1, "centre_eV": -2.21, "lower_mark_eV": -2.7, "upper_mark_eV": -1.7}, "Ge 4s": {"electrons_per_atom": 0.6, "centre_eV": -6.23, "lower_mark_eV": -7.6, "upper_mark_eV": -4.8}, "Ge 4p": {"electrons_per_atom": 0.9, "centre_eV": -3.31, "lower_mark_eV": -4.9, "upper_mark_eV": -1.8}, "W 5d": {"electrons_per_atom": 3.1, "centre_eV": -4.77, "lower_mark_eV": -5.3, "upper_mark_eV": -3.1}, "O 2p": {"electrons_per_atom": 4.9, "centre_eV": -2.38, "lower_mark_eV": -5.0, "upper_mark_eV": -0.3}}, "shares_within_0.3_eV_of_the_valence_band_top_percent": {"O 2p": 95, "Gd 4f": 2, "Gd 5d": 1, "the rest": 2}, "shares_within_0.3_eV_of_the_conduction_band_bottom_percent": {"W 5d": 59, "O 2p": 26, "Gd 5d": 6, "Gd 4f": 4, "the rest": 4}, "shares_of_the_highest_filled_state_percent": {"O 2p": 96, "Gd 4f": 1, "the rest": 2}, "shares_of_the_lowest_empty_state_percent": {"W 5d": 60, "O 2p": 24, "Gd 5d": 11, "Gd 4f": 2, "the rest": 2}}, "structure": {"cell": {"a": 5.15, "c": 11.174}, "sites": [["Gd", "2a", 0, 0, 0], ["Gd", "2c", 0, 0.5, 0.25], ["Ge", "2b", 0, 0, 0.5], ["W", "2d", 0, 0.5, 0.75], ["O", "8g", 0.1538, 0.2436, 0.8321], ["O", "8g", 0.1658, 0.762, 0.4133]], "relaxed_in": "r²SCAN", "starting_structure": "a calculated one, made by putting other elements into a structure from the Materials Project or the Crystallography Open Database and relaxing it with the learned potential PET-OMat"}, "ground_state": {"method": "r²SCAN", "program": "our DFT code", "energy_above_hull_meV_per_atom": 0, "magnetic_order": "ferrimagnetic"}, "notes_on_the_results": {"notes": ["The remaining notes are on the crystal's structure and ground state.", "Its opposed Gd moments are equal, as in an antiferromagnet, and it counts as ferrimagnetic only because no symmetry relates their sites."]}, "run_times": {"this_property": ["Our DFT code, r²SCAN single point with density of states (12 atoms, 6×6×6 k-mesh, 12×12×12 k-mesh for the density of states, spin-polarised): 80 s on 16 vCPUs (Intel Xeon)."]}}